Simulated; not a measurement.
{"formula": "CoPt5", "space_group": "C2/m", "property": "relaxed structure and formation energy", "method": {"name": "r²SCAN", "program": "dft", "known_error": "On magnetic metals in our tests, it missed measured formation enthalpies by 0.08 eV per atom and volumes by 2% on average. Its competing phases and elements may have used any of our builds. Put on one zero, their energies agreed within 0.13 meV per atom in nine of ten, but about one magnetic run in fifty ended in another state."}, "notes": ["A learned potential took the relaxation's first steps, and DFT finished it. No distortion of lower symmetry was looked for, except any that an order of spins or orbitals brings, so the crystal may be unstable against one.", "The values with spin–orbit coupling rest on a further run, with no atom moved and the spins started along c. All the others leave it out.", "The hull is built from a list of measured and predicted phases of these elements, in the same method. Most of those were relaxed by a learned potential and then loosely by DFT, which in a few left the potential's cell as it was.", "In our tests the cohesive energies of 22 transition metals missed by 0.4 eV per atom on average, and a compound carries its elements' errors in proportion.", "The states at the Fermi level are averaged over about 0.1 eV.", "A label such as Pt1 counts that element's sites, in the structure's order.", "The formation energy is relative to ferromagnetic fcc Co (lower in r²SCAN than its usual form) and fcc Pt.", "r²SCAN puts the magnetic metals Cr, Fe and Co too low in energy beside many of their compounds, so one that has been made can seem unstable, most of all where that element is among its competing phases. In our tests, the formation energies of CoSb, Co₂P, Zr₂Co, HfCo₂, FeGe, FeSi and Cr₃Si lay about 0.1 to 0.2 eV per atom above measured ones, but those of Pt's alloys with Cr or Fe (CrPt₃, FePt, FePt₃ and Fe₃Pt) lay about as far below.", "r²SCAN can give a metal moments that are too large, or that the real one lacks, and can choose the wrong order."], "values": {"formation_energy_eV_per_atom": -0.088, "energy_above_hull_meV_per_atom": 12, "cohesive_energy_eV_per_atom": 5.61, "band_gap_eV": 0.0, "states_at_fermi_level_per_eV_per_atom": 0.83, "unenhanced_sommerfeld_coefficient_mJ_per_K2_per_mol_of_atoms": 1.96, "density_g_per_cm3": 19.35, "volume_Å3_per_atom": 14.8, "magnetic_order": "ferromagnetic", "kind_of_order_is_decided_in_this_method": true, "net_moment_μB_per_formula_unit": 4.04, "formation_energy_with_spin_orbit_eV_per_atom": -0.082, "band_gap_with_spin_orbit_eV": 0.0, "states_at_fermi_level_with_spin_orbit_per_eV_per_atom": 0.78, "dimensions_of_bonding": 3, "is_polar": false, "nearest_neighbours_Å": {"Co–Pt": 2.69, "Pt–Pt": 2.71}, "neighbours": {"Co": "10 Pt (4 at 2.69, 4 at 2.73 and 2 at 2.75 Å) and 2 Co at 2.76 Å [cuboctahedron]", "Pt1": "10 Pt (4 at 2.72, 4 at 2.74 and 2 at 2.76 Å) and 2 Co at 2.75 Å [cuboctahedron]", "Pt2": "10 Pt at 2.71 to 2.83 Å and 2 Co at 2.73 Å [cuboctahedron]", "Pt3": "2 Co at 2.69 Å and 10 Pt at 2.71 to 2.89 Å [cuboctahedron]"}, "lowest_mixture_of_other_formulas": [{"formula": "Co2Pt7", "space_group": "Fmmm", "share_of_atoms": 0.5, "formation_energy_eV_per_atom": -0.123, "structure_is_by_analogy": true}, {"formula": "CoPt8", "space_group": "I4/mmm", "share_of_atoms": 0.5, "formation_energy_eV_per_atom": -0.078, "structure_is_from": "OQMD"}], "energy_above_that_mixture_meV_per_atom": 12}, "structure": {"cell": {"a": 12.019, "b": 2.758, "c": 5.509, "beta": 103.44}, "sites": [["Co", "2a", 0, 0, 0], ["Pt", "2c", 0, 0, 0.5], ["Pt", "4i", 0.3357, 0, 0.1648], ["Pt", "4i", 0.3397, 0, 0.6752]], "relaxed_in": "r²SCAN", "before_relaxation": {"source": "a calculated one from the Alexandria database", "space_group": "C2/m", "cell": {"a": 12.078, "b": 2.763, "c": 5.565, "beta": 103.44}, "sites": [["Co", "2a", 0, 0, 0], ["Pt", "2c", 0, 0, 0.5], ["Pt", "4i", 0.3373, 0, 0.1638], ["Pt", "4i", 0.3388, 0, 0.6754]]}}, "notes_on_the_results": {"notes": ["Another structure of this formula, one from Alexandria in space group P4/mmm, lies 21 meV per atom above the crystal."]}, "run_times": {"relaxation_and_ground_state": ["The learned potential PET-OMat, first guess at the structure, which DFT may not use (6 atoms): 9 s on 4 vCPUs (AMD EPYC).", "r²SCAN single point, 5 runs (6 atoms): from 13 s (525 k-points, light settings) to 30 s (560 k-points, spin-polarised, light settings) on 4 vCPUs (AMD EPYC), summing to 1.8 min.", "r²SCAN single point, 15 runs (spin-polarised): from 12 s (6 atoms, 640 k-points, light settings) to 1.8 min (24 atoms, 140 k-points, light settings) on 16 vCPUs (AMD EPYC), summing to 8.4 min.", "r²SCAN relaxation, 6 runs (spin-polarised): from 15 s (6 atoms, 450 k-points, 5 steps) to 37 s (6 atoms, 972 k-points, 5 steps) on 16 vCPUs (AMD EPYC), summing to 2.8 min.", "r²SCAN relaxation (12 atoms, 216 k-points, spin-polarised, 5 steps): 5.2 min on 16 vCPUs (AMD EPYC).", "r²SCAN relaxation (12 atoms, 486 k-points, spin-polarised, 4 steps): 13 min on 32 vCPUs (AMD EPYC).", "r²SCAN single point, 2 runs (12 atoms, 486 k-points, spin-polarised): 3.6 to 7.0 min each on 32 vCPUs (AMD EPYC).", "r²SCAN single point with band energies (6 atoms, 972 k-points, bands at 614 k-points, spin-polarised): 48 s on 16 vCPUs (AMD EPYC).", "r²SCAN single point with density of states (6 atoms, 270 k-points, 2,160-point k-mesh for the density of states, spin-polarised): 14 s on 16 vCPUs (AMD EPYC).", "r²SCAN+SOC single point with density of states (6 atoms, 270 k-points, 2,160-point k-mesh for the density of states): 58 s on 16 vCPUs (AMD EPYC).", "Together these used 18 vCPU-hours."]}}